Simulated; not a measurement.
{"series": "Mean threshold displacement energies in the zinc blende structure", "what_changes": "the crystal and the struck atom", "about": "These values are gathered from the members' own records, and the series may have further members that aren't given here. A pair of members is compared in the methods that have both. The methods disagree on it if two put it in opposite orders, each by more than any stated margin, and it's otherwise too close to tell if one is within that margin. Signs are counted likewise. A percentage is null where the mean size is within the margin. Agreement between methods doesn't show that they're right.", "quantities": [{"quantity": "the mean over random directions of the threshold for any lasting damage, in eV", "methods_and_checks": ["Molecular dynamics in r²SCAN, in VASP, from rest, in cells of about 140 to 200 atoms. The damage may be among any of the crystal's elements, and not only the struck one. In tetrahedral semiconductors this method passed its check against measurements. It sets r²SCAN's least threshold for a vacancy and an interstitial, over 10 to 16 directions, against one study's least threshold for each atom, as measured by irradiation with electrons: Si in Si, 10.4 against 12.9 eV (−19%, Loferski and Rappaport, Phys. Rev. 111, 432 (1958)); Ge in Ge, 9.52 against 14.5 eV (−34%, Loferski and Rappaport, Phys. Rev. 111, 432 (1958)); C in diamond, 31.1 against 35 eV (−11%, Phys. Rev. B 14, 3690 (1976)); C in SiC (3C), 18 against 21 eV (−14%, Limoge, C. R. Physique 9, 370 (2008)); As in GaAs, 10.4 against 10 eV (+4%, Barry et al., IEEE Trans. Nucl. Sci. 37, 1726 (1990)); P in InP, 10.4 against 8 eV (+30%, Massarani and Bourgoin, Phys. Rev. B 34, 2470 (1986)); Ga in GaN, 23.7 against 19 eV (+25%, IEEE Trans. Nucl. Sci. (2002)). The median error is 19%, against a pass mark of 25%. Of the 13 pairs whose measured values differ by a factor of 1.5 or more, 11 are in the right order, against a mark of 80%, and the error in their log ratios is 32% of those ratios' size, against a mark of 50%. Our rule for an empty site was changed after InP's first results had been seen. That is 7 of the 14 atoms that were planned, and the rest were left out for their cost and their little use in chips. Indium in InP wasn't among them, as its two measurements disagree (3 to 4 eV, and 6.7), but our 10.4 eV is at least 55% over both, and with 6.7 the pairs' order would just miss its mark. Our damage may be among any element and has to last only a picosecond or less, whereas a measurement is put down to one element, and sees only defects that last far longer."], "members": [{"member": "Al, bonded to 4 As, in AlAs (zinc blende structure)", "note": "It's the mean of only 6 directions, with a standard error of 19%. In 1 of its 6 directions, the kick empties a site of another element, and none of Al.", "r²SCAN": 16.1}, {"member": "Al, bonded to 4 Sb, in AlSb (zinc blende structure)", "note": "It's the mean of only 6 directions, with a standard error of 16%.", "r²SCAN": 13.2}, {"member": "As, bonded to 4 Al, in AlAs (zinc blende structure)", "note": "It's the mean of only 6 directions, with a standard error of 21%. In 1 of its 6 directions, the kick empties a site of another element, and none of As.", "r²SCAN": 22.9}, {"member": "As, bonded to 4 Ga, in GaAs (zinc blende structure)", "note": "It's the mean of only 6 directions, with a standard error of 12%. In 1 of its 6 directions, the kick empties a site of another element, and none of As.", "r²SCAN": 17.7}, {"member": "B, bonded to 4 N, in BN (zinc blende structure)", "note": "It's the mean of only 6 directions, with a standard error of 19%. In 3 of its 6 directions, the kick empties a site of another element, and none of B.", "r²SCAN": 76.6}, {"member": "C, bonded to 4 Si, in SiC (zinc blende structure)", "note": "It's the mean of only 6 directions, with a standard error of 19%.", "r²SCAN": 32.0}, {"member": "Ga, bonded to 4 P, in GaP (zinc blende structure)", "note": "It's the mean of only 6 directions, with a standard error of 20%. In 1 of its 6 directions, the kick empties a site of another element, and none of Ga.", "r²SCAN": 18.8}, {"member": "Ga, bonded to 4 Sb, in GaSb (zinc blende structure)", "note": "It's the mean of only 6 directions, with a standard error of 23%.", "r²SCAN": 11.9}, {"member": "Ge, bonded to 4 Si, in SiGe (zinc blende structure)", "note": "It's the mean of only 6 directions, with a standard error of 6%. In 3 of its 6 directions, the kick empties a site of another element, and none of Ge."}, {"member": "In, bonded to 4 P, in InP (zinc blende structure)", "note": "It's the mean of only 6 directions, with a standard error of 12%. In 2 of its 6 directions, the kick empties a site of another element, and none of In.", "r²SCAN": 18.9}, {"member": "N, bonded to 4 B, in BN (zinc blende structure)", "note": "It's the mean of only 6 directions, with a standard error of 11%.", "r²SCAN": 34.5}, {"member": "P, bonded to 4 Ga, in GaP (zinc blende structure)", "note": "It's the mean of only 6 directions, with a standard error of 18%.", "r²SCAN": 20.3}, {"member": "P, bonded to 4 In, in InP (zinc blende structure)", "note": "It's the mean of only 6 directions, with a standard error of 9%.", "r²SCAN": 15.8}, {"member": "Sb, bonded to 4 Al, in AlSb (zinc blende structure)", "note": "It's the mean of only 6 directions, with a standard error of 10%. In 3 of its 6 directions, the kick empties a site of another element, and none of Sb.", "r²SCAN": 16.0}, {"member": "Sb, bonded to 4 Ga, in GaSb (zinc blende structure)", "note": "It's the mean of only 6 directions, with a standard error of 6%. In 3 of its 6 directions, the kick empties a site of another element, and none of Sb.", "r²SCAN": 13.6}, {"member": "Si, bonded to 4 Ge, in SiGe (zinc blende structure)", "note": "It's the mean of only 6 directions, with a standard error of 17%.", "r²SCAN": 17.2}]}, {"quantity": "the mean over random directions of the threshold for a vacancy and an interstitial, in eV", "methods_and_checks": ["Molecular dynamics in r²SCAN, in VASP, from rest, in cells of about 140 to 200 atoms. The damage may be among any of the crystal's elements, and not only the struck one. In tetrahedral semiconductors this method passed its check against measurements. It sets r²SCAN's least threshold for a vacancy and an interstitial, over 10 to 16 directions, against one study's least threshold for each atom, as measured by irradiation with electrons: Si in Si, 10.4 against 12.9 eV (−19%, Loferski and Rappaport, Phys. Rev. 111, 432 (1958)); Ge in Ge, 9.52 against 14.5 eV (−34%, Loferski and Rappaport, Phys. Rev. 111, 432 (1958)); C in diamond, 31.1 against 35 eV (−11%, Phys. Rev. B 14, 3690 (1976)); C in SiC (3C), 18 against 21 eV (−14%, Limoge, C. R. Physique 9, 370 (2008)); As in GaAs, 10.4 against 10 eV (+4%, Barry et al., IEEE Trans. Nucl. Sci. 37, 1726 (1990)); P in InP, 10.4 against 8 eV (+30%, Massarani and Bourgoin, Phys. Rev. B 34, 2470 (1986)); Ga in GaN, 23.7 against 19 eV (+25%, IEEE Trans. Nucl. Sci. (2002)). The median error is 19%, against a pass mark of 25%. Of the 13 pairs whose measured values differ by a factor of 1.5 or more, 11 are in the right order, against a mark of 80%, and the error in their log ratios is 32% of those ratios' size, against a mark of 50%. Our rule for an empty site was changed after InP's first results had been seen. That is 7 of the 14 atoms that were planned, and the rest were left out for their cost and their little use in chips. Indium in InP wasn't among them, as its two measurements disagree (3 to 4 eV, and 6.7), but our 10.4 eV is at least 55% over both, and with 6.7 the pairs' order would just miss its mark. Our damage may be among any element and has to last only a picosecond or less, whereas a measurement is put down to one element, and sees only defects that last far longer."], "members": [{"member": "Al, bonded to 4 As, in AlAs (zinc blende structure)", "note": "It's the mean of only 6 directions, with a standard error of 19%. In 1 of its 6 directions, the kick empties a site of another element, and none of Al.", "r²SCAN": 16.1}, {"member": "Al, bonded to 4 Sb, in AlSb (zinc blende structure)", "note": "It's the mean of only 6 directions, with a standard error of 16%.", "r²SCAN": 13.4}, {"member": "As, bonded to 4 Al, in AlAs (zinc blende structure)", "note": "It's the mean of only 6 directions, with a standard error of 21%. In 1 of its 6 directions, the kick empties a site of another element, and none of As.", "r²SCAN": 22.9}, {"member": "As, bonded to 4 Ga, in GaAs (zinc blende structure)", "note": "It's the mean of only 6 directions, with a standard error of 12%. In 2 of its 6 directions, the kick empties a site of another element, and none of As.", "r²SCAN": 18.3}, {"member": "B, bonded to 4 N, in BN (zinc blende structure)", "note": "It's the mean of only 6 directions, with a standard error of 19%. In 3 of its 6 directions, the kick empties a site of another element, and none of B.", "r²SCAN": 76.6}, {"member": "C, bonded to 4 Si, in SiC (zinc blende structure)", "note": "It's the mean of only 6 directions, with a standard error of 24%.", "r²SCAN": 36.1}, {"member": "Ga, bonded to 4 P, in GaP (zinc blende structure)", "note": "It's the mean of only 6 directions, with a standard error of 20%. In 2 of its 6 directions, the kick empties a site of another element, and none of Ga.", "r²SCAN": 19.1}, {"member": "Ga, bonded to 4 Sb, in GaSb (zinc blende structure)", "note": "It's the mean of only 6 directions, with a standard error of 25%. In 1 of its 6 directions, the kick empties a site of another element, and none of Ga.", "r²SCAN": 12.2}, {"member": "Ge, bonded to 4 Si, in SiGe (zinc blende structure)", "note": "It's the mean of only 6 directions, with a standard error of 20%. In 3 of its 6 directions, the kick empties a site of another element, and none of Ge.", "r²SCAN": 24.8}, {"member": "In, bonded to 4 P, in InP (zinc blende structure)", "note": "It's the mean of only 6 directions, with a standard error of 13%. In 2 of its 6 directions, the kick empties a site of another element, and none of In.", "r²SCAN": 20.9}, {"member": "N, bonded to 4 B, in BN (zinc blende structure)", "note": "It's the mean of only 6 directions, with a standard error of 11%.", "r²SCAN": 34.5}, {"member": "P, bonded to 4 Ga, in GaP (zinc blende structure)", "note": "It's the mean of only 6 directions, with a standard error of 20%. In 1 of its 6 directions, the kick empties a site of another element, and none of P.", "r²SCAN": 25.2}, {"member": "P, bonded to 4 In, in InP (zinc blende structure)", "note": "It's the mean of only 6 directions, with a standard error of 11%.", "r²SCAN": 19.1}, {"member": "Sb, bonded to 4 Al, in AlSb (zinc blende structure)", "note": "It's the mean of only 6 directions, with a standard error of 16%. In 3 of its 6 directions, the kick empties a site of another element, and none of Sb.", "r²SCAN": 18.7}, {"member": "Sb, bonded to 4 Ga, in GaSb (zinc blende structure)", "note": "It's the mean of only 6 directions, with a standard error of 7%. In 3 of its 6 directions, the kick empties a site of another element, and none of Sb.", "r²SCAN": 14.9}, {"member": "Si, bonded to 4 Ge, in SiGe (zinc blende structure)", "note": "It's the mean of only 6 directions, with a standard error of 32%. In 1 of its 6 directions, the kick empties a site of another element, and none of Si.", "r²SCAN": 24.9}]}]}